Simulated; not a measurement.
{"material": "amorphous SiO₂/largely crystalline HfO₂ with an oxide layer of 75% Ta and 25% Ga", "family": "dipole layers between amorphous silica and largely crystalline hafnia", "design": {"dopant": "Ga", "codopant": "Ta", "share": 75}, "added_cations_1e14_per_cm2": {"Ga": 1.81, "Ta": 5.44}, "method": "Learned potentials made this structure. NEP89 quenched the two films, and PET-MAD relaxed them, and then, with every mass set to 25 u, melted the middle of the stack at 5000 K, held it at 3200 K for 4.5 ps, cooled it to 1400 K in 9 ps and then to 100 K, and relaxed it. r²SCAN at 500 eV (PAW, Γ point, dipole correction) then relaxed it for up to 12 steps, towards 0.12 eV/Å. Atoms tagged 0 stayed where the potentials put them, and those tagged 2 moved as one body. The undoped stacks' and crystalline oxides' values were calculated beforehand in the DFT code, with the same PAW files. A threshold shift is the vacuum step of a blank, which is the same stack with a layer of HfO₂, less this stack's.", "check_against_measurements": "This method missed its check: for six elements, differences between mean shifts were 0.32 V off, where 0.25 was allowed and predicting no change gives 0.44. That supports a large change's direction, and not its size. The other quantities are unchecked. No measured shift was compared for Ga.", "limits": "There is no silicon channel, gate metal or fixed charge, and the layer was put at the interface by hand. The potentials have no explicit long-range electrostatics. PET-MAD's energies favour large dipoles more than r²SCAN's do, so it probably exaggerates differences between layers. The slab's free faces can set its gap. The melt's height is fixed by an assumed volume for each oxide, which the added thickness mostly repeats.", "note": "This is one small glass. Its step scatters from glass to glass by 0.6 to 1.2 V, depending on the layer, so only the mean of many is a prediction. A state's shares are as the DFT code divides it among the atoms, and another division would give other shares.", "zero_of_the_shifts": "The blank only adds HfO₂ to HfO₂, which should shift nothing, yet its vacuum step lies 0.26 ± 0.05 V from that of the stack with no layer, for an unknown cause. So the zero of these shifts is unsure by about that much, and those from the blank were mostly more negative than the measured ones. This layer's mean shift is negative from the blank and positive from the stack with no layer, so the calculation doesn't show which way it moves a threshold.", "threshold_shift_of_all_cells_V": {"mean": -0.124, "standard_error": 0.075, "cells": 127, "mean_from_the_stack_with_no_layer": 0.145}, "r2SCAN": {"vacuum_step_hafnia_less_silica_eV": -2.301, "slab_gap_eV": 3.686, "highest_filled_state_shares": {"O": 0.96, "Si": 0.03, "Hf": 0.0, "Ta": 0.0, "Ga": 0.01}, "lowest_empty_state_shares": {"O": 0.34, "Si": 0.01, "Hf": 0.03, "Ta": 0.61, "Ga": 0.01}, "threshold_shift_V": 1.211, "largest_force_left_eV_per_angstrom": 0.344, "dopants": {"Ga": {"effective_coordination_number": 3.96, "oxygen_bond_angstrom": 1.86, "share_of_its_oxygens_on_Si": 0.5, "share_of_its_oxygens_on_Hf": 0.38}, "Ta": {"effective_coordination_number": 4.8, "oxygen_bond_angstrom": 1.921, "share_of_its_oxygens_on_Si": 0.29, "share_of_its_oxygens_on_Hf": 0.5}}, "Si_O_Si_bridges": 42, "oxygens_on_one_Si": 12, "O_O_bonds": 0}, "structure_from_the_learned_potentials": {"cell_angstrom": [10.5, 10.5, 30.0], "elements": "O O O Si O O Si Si O O O O O O Si O O Si Si O O O Si O O Si Si Si Si O O O Si Si O O O O O O O O O Si O Si O O O O O O Si Si Si O Si O Si O Si O O Si O Si Si O O O O O O O Hf Hf O O O Hf O O O Hf O Hf Hf O O O O Hf O Hf O O Hf O Hf O Hf O O Hf O Hf O O O O O O Hf O O O O Hf Hf Hf O O O O O Hf O Hf O O O Hf Hf Hf O O Hf O Hf O O O O O O O O O O O O Ta O O Ta O O Ta Ga O Ta O Ta O O O O Ga Ta O", "tags": "01010100010011000111100111110000001010000111001100110011100000001111001121211112211112222111111121111222212212222111221122211112121121122122112111111111111111111111111111", "positions_angstrom": [[1.491, 1.993, 8.98], [2.026, 4.478, 10.199], [9.067, 2.102, 5.474], [5.003, 9.564, 11.823], [9.126, 8.83, 7.632], [2.686, 5.444, 12.527], [10.117, 4.784, 8.356], [3.852, 3.66, 6.643], [1.049, 8.034, 7.699], [4.984, 0.629, 11.402], [8.272, 7.332, 5.632], [5.706, 0.946, 8.201], [5.396, 3.211, 11.719], [9.781, 2.13, 10.278], [5.2, 6.271, 7.258], [8.322, 10.027, 5.437], [3.523, 3.583, 8.203], [0.511, 1.09, 9.912], [2.328, 5.857, 14.061], [10.031, 3.524, 12.545], [0.65, 8.724, 12.167], [2.605, 4.09, 5.731], [10.39, 8.672, 8.634], [1.145, 0.684, 11.356], [8.686, 7.693, 11.928], [6.882, 2.801, 11.294], [10.206, 7.582, 11.482], [9.534, 3.569, 10.966], [1.323, 4.971, 6.106], [8.034, 4.657, 5.828], [4.728, 7.453, 6.252], [4.507, 6.543, 8.705], [7.152, 0.854, 8.952], [3.943, 8.838, 6.548], [2.528, 7.067, 10.218], [4.949, 4.838, 6.554], [9.986, 4.702, 9.93], [9.481, 3.463, 7.652], [6.614, 1.457, 5.756], [8.233, 0.871, 7.733], [0.058, 4.29, 5.366], [5.772, 6.968, 14.142], [7.416, 4.755, 14.026], [3.743, 7.818, 9.4], [1.112, 4.947, 7.734], [1.286, 8.006, 6.086], [7.075, 2.195, 9.851], [3.287, 2.361, 10.615], [4.82, 10.1, 6.121], [6.773, 6.34, 7.519], [7.967, 4.026, 11.301], [10.164, 7.73, 9.865], [9.26, 3.594, 6.035], [5.319, 1.043, 6.611], [2.571, 3.152, 9.434], [4.111, 9.54, 13.262], [4.269, 2.029, 11.789], [9.29, 6.03, 7.717], [9.034, 8.709, 6.007], [0.013, 8.662, 5.358], [8.076, 6.075, 6.635], [2.578, 8.879, 5.698], [1.52, 6.485, 5.609], [8.101, 0.973, 6.11], [6.412, 9.12, 12.371], [1.972, 5.812, 11.109], [0.26, 10.284, 12.402], [0.505, 6.198, 11.705], [3.565, 8.89, 8.127], [4.25, 2.17, 6.215], [0.192, 10.212, 9.131], [7.402, 10.062, 9.859], [6.938, 5.371, 23.936], [9.433, 9.448, 19.303], [4.226, 5.608, 24.036], [4.703, 9.282, 20.298], [9.917, 4.278, 17.37], [3.012, 3.267, 17.424], [6.021, 1.369, 14.708], [4.343, 1.705, 24.075], [8.25, 0.256, 24.078], [1.893, 5.816, 17.322], [7.116, 3.716, 20.713], [8.8, 7.672, 20.585], [8.608, 1.887, 19.158], [7.008, 7.298, 23.249], [1.444, 3.564, 22.466], [5.305, 7.321, 24.468], [0.024, 3.488, 24.055], [5.319, 7.346, 20.181], [10.319, 7.376, 17.797], [2.825, 2.4, 19.14], [1.482, 9.624, 17.512], [3.631, 9.801, 17.438], [8.5, 1.176, 21.697], [1.1, 10.1, 20.59], [9.601, 9.079, 23.871], [2.447, 3.896, 20.659], [3.859, 5.435, 20.472], [6.001, 5.428, 16.629], [10.01, 0.897, 20.17], [8.067, 8.056, 24.642], [8.353, 6.181, 22.104], [9.216, 5.108, 23.629], [5.733, 1.955, 22.642], [6.489, 2.205, 19.599], [2.757, 2.115, 22.993], [4.936, 5.395, 22.221], [2.699, 10.315, 15.513], [2.372, 5.021, 23.472], [3.021, 10.497, 24.235], [8.525, 9.012, 22.16], [6.428, 3.877, 22.487], [4.114, 7.494, 16.596], [3.471, 9.666, 21.897], [3.608, 0.531, 19.107], [10.3, 6.768, 24.115], [4.216, 8.935, 23.705], [3.633, 5.016, 16.866], [8.598, 8.798, 17.385], [4.674, 3.656, 24.55], [5.534, 0.016, 24.195], [8.061, 3.295, 23.534], [7.732, 7.4, 18.91], [0.159, 7.334, 20.614], [9.069, 2.467, 17.305], [4.444, 5.656, 18.598], [9.428, 1.8, 23.412], [8.93, 6.216, 15.699], [0.248, 0.35, 24.022], [5.115, 9.504, 15.526], [5.773, 7.205, 18.166], [6.87, 0.115, 22.569], [1.127, 8.543, 19.248], [4.712, 3.086, 19.784], [2.919, 7.348, 23.931], [1.73, 0.219, 22.502], [6.151, 0.326, 20.53], [1.336, 6.826, 22.724], [5.841, 8.769, 22.302], [0.423, 1.812, 21.886], [0.133, 5.095, 22.132], [0.878, 8.795, 22.838], [3.096, 8.526, 19.136], [3.653, 1.85, 13.287], [7.472, 2.013, 12.622], [8.695, 2.61, 15.273], [6.873, 2.568, 17.571], [5.434, 9.195, 18.301], [0.628, 0.248, 13.916], [9.869, 9.086, 15.845], [0.125, 5.85, 16.632], [2.59, 7.485, 14.18], [4.453, 8.647, 10.606], [0.718, 10.348, 15.77], [3.542, 5.19, 14.904], [0.907, 5.569, 14.828], [7.077, 6.172, 15.335], [7.949, 9.348, 11.479], [4.509, 1.068, 16.651], [4.319, 0.65, 14.632], [9.209, 0.002, 12.117], [8.444, 3.27, 13.608], [7.058, 7.806, 16.48], [0.065, 1.337, 16.593], [2.606, 6.704, 21.113], [7.87, 0.13, 17.038], [6.41, 1.104, 16.508], [4.338, 7.973, 14.743], [0.836, 1.97, 19.187]]}, "structure_after_r2SCAN": {"cell_angstrom": [10.5, 10.5, 30.0], "elements": "O O O Si O O Si Si O O O O O O Si O O Si Si O O O Si O O Si Si Si Si O O O Si Si O O O O O O O O O Si O Si O O O O O O Si Si Si O Si O Si O Si O O Si O Si Si O O O O O O O Hf Hf O O O Hf O O O Hf O Hf Hf O O O O Hf O Hf O O Hf O Hf O Hf O O Hf O Hf O O O O O O Hf O O O O Hf Hf Hf O O O O O Hf O Hf O O O Hf Hf Hf O O Hf O Hf O O O O O O O O O O O O Ta O O Ta O O Ta Ga O Ta O Ta O O O O Ga Ta O", "tags": "01010100010011000111100111110000001010000111001100110011100000001111001121211112211112222111111121111222212212222111221122211112121121122122112111111111111111111111111111", "positions_angstrom": [[1.491, 1.993, 8.98], [2.044, 4.538, 10.104], [9.067, 2.102, 5.474], [5.097, 9.631, 11.705], [9.126, 8.83, 7.632], [2.999, 5.388, 12.286], [10.117, 4.784, 8.356], [3.852, 3.66, 6.643], [1.049, 8.034, 7.699], [4.982, 0.652, 11.181], [8.272, 7.332, 5.632], [5.706, 0.946, 8.201], [5.411, 3.32, 11.479], [9.689, 2.07, 10.165], [5.2, 6.271, 7.258], [8.322, 10.027, 5.437], [3.523, 3.583, 8.203], [0.479, 1.107, 9.879], [3.02, 5.757, 13.854], [9.909, 3.178, 12.483], [0.757, 8.848, 12.1], [2.605, 4.09, 5.731], [10.39, 8.672, 8.634], [1.089, 0.798, 11.353], [8.853, 7.898, 12.026], [6.896, 2.91, 11.057], [10.334, 7.653, 11.487], [9.489, 3.502, 10.92], [1.323, 4.971, 6.106], [8.034, 4.657, 5.828], [4.728, 7.453, 6.252], [4.507, 6.543, 8.705], [7.152, 0.854, 8.952], [3.943, 8.838, 6.548], [2.537, 7.148, 10.188], [4.949, 4.838, 6.554], [10.068, 4.647, 9.943], [9.481, 3.463, 7.652], [6.614, 1.457, 5.756], [8.233, 0.871, 7.733], [0.058, 4.29, 5.366], [6.613, 6.691, 13.928], [7.852, 4.062, 14.15], [3.775, 7.832, 9.38], [1.112, 4.947, 7.734], [1.286, 8.006, 6.086], [7.059, 2.339, 9.594], [3.182, 2.425, 10.755], [4.82, 10.1, 6.121], [6.773, 6.34, 7.519], [7.976, 4.094, 11.146], [10.185, 7.719, 9.873], [9.26, 3.594, 6.035], [5.319, 1.043, 6.611], [2.574, 3.156, 9.447], [4.355, 9.647, 13.215], [4.39, 2.078, 11.707], [9.29, 6.03, 7.717], [9.034, 8.709, 6.007], [0.013, 8.662, 5.358], [8.076, 6.075, 6.635], [2.578, 8.879, 5.698], [1.52, 6.485, 5.609], [8.101, 0.973, 6.11], [6.491, 9.145, 12.335], [2.062, 5.84, 11.042], [0.454, 10.381, 12.525], [0.648, 6.27, 11.746], [3.565, 8.89, 8.127], [4.25, 2.17, 6.215], [0.201, 10.193, 9.163], [7.546, 10.213, 10.012], [7.875, 5.02, 23.771], [10.335, 9.13, 19.134], [5.163, 5.257, 23.871], [5.604, 8.936, 20.126], [10.688, 3.993, 17.132], [3.917, 3.026, 17.254], [6.813, 1.332, 14.571], [5.28, 1.354, 23.911], [9.187, -0.095, 23.913], [2.624, 5.517, 17.074], [8.111, 3.358, 20.58], [9.694, 7.336, 20.407], [9.539, 1.588, 18.985], [7.945, 6.947, 23.085], [2.381, 3.213, 22.302], [6.242, 6.97, 24.304], [0.961, 3.137, 23.89], [6.164, 6.987, 20.002], [11.017, 7.07, 17.588], [3.812, 2.145, 18.985], [2.343, 9.18, 17.264], [4.454, 9.548, 17.298], [9.433, 0.827, 21.526], [1.988, 9.739, 20.427], [10.538, 8.727, 23.706], [3.408, 3.601, 20.519], [4.788, 5.164, 20.292], [6.656, 5.142, 16.474], [10.957, 0.607, 19.987], [9.004, 7.705, 24.478], [9.29, 5.83, 21.94], [10.153, 4.756, 23.465], [6.67, 1.603, 22.478], [7.444, 1.86, 19.479], [3.694, 1.763, 22.829], [5.873, 5.044, 22.056], [3.426, 10.445, 15.528], [3.309, 4.669, 23.308], [3.958, 10.146, 24.07], [9.462, 8.66, 21.996], [7.365, 3.525, 22.323], [4.932, 7.349, 16.238], [4.401, 9.322, 21.734], [4.518, 0.245, 18.967], [11.236, 6.416, 23.951], [5.153, 8.584, 23.54], [4.387, 4.779, 16.605], [9.331, 8.516, 17.252], [5.61, 3.304, 24.385], [6.471, -0.336, 24.031], [8.998, 2.944, 23.369], [8.522, 7.134, 18.794], [1.042, 6.954, 20.377], [9.798, 2.235, 17.113], [5.083, 5.485, 18.366], [10.364, 1.449, 23.248], [9.62, 5.783, 15.414], [1.185, -0.001, 23.858], [5.916, 9.429, 15.17], [6.596, 6.876, 17.946], [7.807, -0.236, 22.405], [1.969, 8.219, 19.067], [5.689, 2.807, 19.674], [3.856, 6.997, 23.766], [2.667, -0.133, 22.337], [7.064, -0.034, 20.363], [2.273, 6.474, 22.559], [6.778, 8.418, 22.138], [1.35, 1.464, 21.742], [1.07, 4.747, 21.968], [1.815, 8.443, 22.674], [3.943, 8.271, 18.983], [4.214, 1.875, 13.328], [7.368, 1.802, 12.159], [9.296, 1.888, 15.184], [7.689, 2.326, 17.476], [6.239, 8.85, 18.091], [1.216, 0.213, 13.915], [10.602, 8.874, 15.733], [0.849, 5.609, 16.418], [3.485, 7.342, 13.896], [4.565, 8.62, 10.572], [1.451, 10.14, 15.714], [4.171, 4.92, 14.625], [1.601, 5.614, 14.63], [7.785, 5.733, 15.114], [8.123, 9.568, 11.657], [5.374, 0.832, 16.55], [4.961, 0.593, 14.535], [9.337, 0.178, 12.669], [8.515, 2.391, 13.576], [7.871, 7.418, 16.318], [0.826, 1.002, 16.724], [3.517, 6.396, 20.955], [8.527, -0.201, 16.997], [7.229, 0.884, 16.353], [5.232, 7.854, 14.428], [1.876, 1.665, 19.158]]}, "run_times": ["melt and quench of 2 cells with the learned potential PET-MAD, 64 runs (170 atoms): 2,412 to 5,219 s each on 4 vCPUs (AMD EPYC, Intel Xeon).", "r²SCAN relaxation, 128 runs (170 atoms): 120 to 754 s each on 16 vCPUs (AMD EPYC, Intel Xeon).", "HSE06 single point, 4 runs (170 atoms): 473 to 785 s each on 16 vCPUs (AMD EPYC, Intel Xeon)."]}